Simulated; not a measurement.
{"title": "GaCl₃(g) + H* → GaCl₂* + HCl(g), at a surface N adatom on H-covered InN(0001)-2×2 with N adatoms", "sort": "exchange with a surface group", "process": "epitaxy on InN from the vapour, or its doping, pretreatment or contamination", "equation": "GaCl₃(g) + H* → GaCl₂* + HCl(g)", "surface": "H-covered InN(0001)-2×2 with N adatoms: the face that ends in In, with one adatom over a hollow and one rest atom in each 2×2 unit. Each dangling bond bears H. The site is a surface N atom. In the equation, * marks a group on the surface.", "molecules": ["gallium trichloride"], "series": [{"series": "exchange with a surface group, as the crystal changes (reaction: GaCl₃(g) + H* → GaCl₂* + HCl(g); face: (0001)-2×2 with N adatoms; cover of the other sites: H; at a surface N adatom)", "what_changes": "the crystal", "here": "InN"}, {"series": "exchange with a surface group, as the reaction changes (crystal: InN; face: (0001)-2×2 with N adatoms; cover of the other sites: H; at a surface N adatom)", "what_changes": "the reaction", "here": "GaCl₃(g) + H* → GaCl₂* + HCl(g)"}, {"series": "exchange with a surface group, as the face changes (reaction: GaCl₃(g) + H* → GaCl₂* + HCl(g); crystal: InN; cover of the other sites: H)", "what_changes": "the face", "here": "(0001)-2×2 with N adatoms, at a surface N adatom"}], "method": {"slab": "The slab has 8 atomic layers, and was built at the bulk's r²SCAN+rVV10 lattice constants. Its lowest two layers are held, as is the underside's ending of H on three dangling bonds in four and BF₃ on the fourth. The top's reconstruction and cover were chosen, and weren't tested against others. For this record DFT relaxed all but the 45 held atoms of the slab's 126 (In₄₈B₃N₅₁H₁₅F₉), in a periodic cell of 12.25 by 12.25 Å at 120° (1.30 nm²) that is 30 Å high.", "dft": "Plane-wave PAW DFT in our DFT code, with a cutoff of 570 eV (around which the plane waves fade out), a 2×2 mesh of k-points shifted from Γ by 0.5 and 0.5 of a step, Gaussian smearing of 0.02 eV and a dipole correction. Each gas is one molecule in a box, at the same cutoff. Structures were converged on r²SCAN+rVV10's own forces, to 0.03 eV/Å unless a doubt says otherwise, by our optimiser, in which a learned potential only chooses the next point. Each energy is then a single point with a search for lower electronic states, magnetic ones included. The values in HSE06-D3(BJ), rev-vdW-DF2, RPBE and ωB97M-V are such single points on r²SCAN+rVV10's structures, and not those methods' own minima or saddles. RPBE has no dispersion term, so can put a state that dispersion binds, as it does a large adsorbed molecule, far too high.", "search": "Paths were searched with the potential PET-MAD (PET-MAD-S 1.6, learned from r²SCAN without spin), with D3(BJ) added. From 1 choice of reacting atoms it relaxed 240 poses with the bonds half made, tried to climb from 11 of them to saddles, and drove the bonds from 30 other starts, and found 22 paths, repeats included. One of the lowest paths was then tried in DFT. A path, or another reaction altogether, may exist.", "zero_point_terms": "They are harmonic, from the vibrations of 9 atoms at and around the reacting bonds, with all the others held. Each is for r²SCAN+rVV10's own states, and needn't suit a method whose value is between others.", "warnings": "The optimiser's points go through the program's interface for dynamics, which can warn of a trajectory's energy whenever the search jumps to an unrelated structure. A real change of electronic state at a given structure shows against its single point, and is then listed as a doubt."}, "known_errors": ["This sort of step hasn't been checked against measurements. Where 17 of our saddles' energies from the gas were set against experiments, mostly for small molecules on silicon and metals, r²SCAN+rVV10 was off by 0.38 eV on average (70% of their mean size), and too low in 16. On the same structures the error was 0.30 eV (55%) in rev-vdW-DF2, 0.28 eV (51%) in RPBE.", "In 94 random steps of this kind, a second search with two to four times the tries found a path more than 0.1 eV lower, or one with no barrier, in 6, where barriers averaged 1.0 eV. Six slower ones hadn't ended, and neither search can find a mechanism that wasn't among its routes.", "On our structures, mostly of non-metals, VASP's single points repeated 133 of r²SCAN+rVV10's barriers to 0.008 eV on average (1% of their mean size), and 159 reaction energies to 0.012 eV (1%). A finer k-mesh moved such values by under 0.01 eV on average (under 1%), and by 0.17 eV at most.", "Energies are electronic ones, extrapolated to no smearing, with no zero-point, thermal or entropy terms and no spin–orbit coupling. They hold for this slab and coverage, and the slab's size wasn't varied for this case."], "reacting_bonds": {"where_the_product's_search_began": "the molecule's Cl atom bonds to the surface group's H atom, and the rest of the molecule stays on the surface", "bonds_to_form": ["Cl128–H125"], "bonds_to_break": ["N119–H125"], "pairs_that_the_search_drew_together": ["Ga127–N119"], "bonds_free_to_break_or_stay": ["Ga127–Cl128"]}, "outcome": "No path for this step was found, so the barrier is unknown. One search ended thus: “It reacted in another way first.” The product is the lowest that a separate search with the potential found, relaxed by DFT.", "values": [{"quantity": "barrier", "definition": "No path was found.", "eV": null}, {"quantity": "adsorption energy", "definition": "The energy of the adsorbed complex less that of the reactants apart. It's negative where the gas binds. The value includes a change of the surface's own, in which In7–N119 and In10–N119 parted. Only places near the reacting sites were searched.", "eV": {"r²SCAN+rVV10": -3.14, "HSE06-D3(BJ)": -3.43, "rev-vdW-DF2": -2.67, "RPBE": -1.8}, "agreement": "The slab's 3 methods with dispersion agree on the sign, and span 0.76 eV, or 24% of r²SCAN+rVV10's value. RPBE, without dispersion, has the same sign as r²SCAN+rVV10.", "zero_point_term_to_add_eV": {"r²SCAN+rVV10": 0.03}}, {"quantity": "reaction energy", "definition": "The energy of the products apart less that of the reactants apart. It's negative where the step releases energy.", "eV": {"r²SCAN+rVV10": 0.13, "HSE06-D3(BJ)": 0.01, "rev-vdW-DF2": 0.2, "RPBE": 0.59}, "agreement": "The slab's 3 methods with dispersion agree on the sign, and span 0.19 eV, or 146% of r²SCAN+rVV10's value. RPBE, without dispersion, has the same sign as r²SCAN+rVV10.", "zero_point_term_to_add_eV": {"r²SCAN+rVV10": -0.12}}], "states": {"about": "All of these are r²SCAN+rVV10's, unless a key names another method. An atom's number is its place in the cell, and a bonded neighbour is any atom within about 1.3 times the sum of the covalent radii, which at a saddle can be a mere contact. Energies count from the surface before the step, with any arriving gas far away. Stiff vibrations are the harmonic ones above 1300 cm⁻¹, of the atoms around the reacting bonds alone. A slab's gap and edges are those of the whole thin slab at its k-points, surface states and underside included, so they aren't the material's own. Those points omit Γ, so they can overstate even the slab's gap, and serve only to compare states. Where a molecule has no bound empty level, its LUMO is a state of its box. The dipole is the whole cell's, and is positive where its positive end is on top.", "in_order": [{"state": "the surface before the step", "is": "a minimum", "lengths_Å": {"N119–H125": 1.02}, "stiff_vibrations_per_cm": [3474], "bonded_neighbours_Å": {"N119": "H125 1.02, In10 2.25, In7 2.26, In6 2.26", "H125": "N119 1.02"}, "bader_charges_e": {"N119": -1.35, "H125": 0.35}, "gap_eV": {"r²SCAN+rVV10": 1.17, "HSE06-D3(BJ)": 1.77}, "band_edges_from_the_vacuum_eV": {"r²SCAN+rVV10": {"highest_filled": -5.23, "lowest_empty": -4.07}, "HSE06-D3(BJ)": {"highest_filled": -5.61, "lowest_empty": -3.83}}, "dipole_e_Å": 1.78}, {"state": "the arriving gas", "is": "a molecule of GaCl₃", "lengths_Å": {"Ga127–Cl128": 2.1}, "bonded_neighbours_Å": {"Ga127": "Cl129 2.10, Cl128 2.10, Cl130 2.10", "Cl128": "Ga127 2.10"}, "bader_charges_e": {"Ga127": 1.61, "Cl128": -0.54}, "homo_lumo_gap_eV": {"r²SCAN+rVV10": 5.66, "HSE06-D3(BJ)": 6.61}}, {"state": "the adsorbed complex", "is": "a minimum off the path, the lowest that was found with the gas whole, which may lie at another site", "energy_eV": -3.14, "lengths_Å": {"Ga127–Cl128": 2.13, "Ga127–N119": 1.81, "Cl130–In7": 2.54}, "stiff_vibrations_per_cm": [3487], "bonded_neighbours_Å": {"In7": "N17 2.13, N22 2.15, N19 2.17, Cl130 2.54", "N119": "H125 1.02, Ga127 1.81, In6 2.09", "Ga127": "N119 1.81, Cl128 2.13, Cl129 2.32, Cl130 2.38", "Cl128": "Ga127 2.13", "Cl130": "Ga127 2.38, In7 2.54"}, "bader_charges_e": {"In7": 1.55, "N119": -1.41, "Ga127": 1.64, "Cl128": -0.59, "Cl130": -0.64, "sum over the atoms from the gas": -0.21}, "gap_eV": {"r²SCAN+rVV10": 1.25, "HSE06-D3(BJ)": 1.87}, "dipole_e_Å": 0.96, "other_bonds_since_the_reactants": "In7–Cl130 and In10–Cl129 formed, and In7–N119 and In10–N119 parted"}, {"state": "the surface after the step", "is": "a minimum", "lengths_Å": {"Ga127–N119": 1.79}, "bonded_neighbours_Å": {"N119": "Ga127 1.79, In10 2.27, In7 2.27, In6 2.35", "Ga127": "N119 1.79, Cl129 2.11, Cl130 2.22"}, "bader_charges_e": {"N119": -1.51, "Ga127": 1.54}, "gap_eV": {"r²SCAN+rVV10": 1.19, "HSE06-D3(BJ)": 1.79}, "band_edges_from_the_vacuum_eV": {"r²SCAN+rVV10": {"highest_filled": -5.82, "lowest_empty": -4.63}, "HSE06-D3(BJ)": {"highest_filled": -6.2, "lowest_empty": -4.4}}, "dipole_e_Å": 1.36, "other_bonds_since_the_reactants": "In6–Cl130 formed"}, {"state": "the leaving gas", "is": "a molecule of HCl", "lengths_Å": {"Cl128–H125": 1.28}, "stiff_vibrations_per_cm": [2970], "bonded_neighbours_Å": {"H125": "Cl128 1.28", "Cl128": "H125 1.28"}, "bader_charges_e": {"H125": 0.29, "Cl128": -0.29}, "homo_lumo_gap_eV": {"r²SCAN+rVV10": 7.77, "HSE06-D3(BJ)": 8.29}}]}, "structures": {"about": "Positions in Å of the reacting groups and the atoms that hold them, with the vacuum along +z. The slab is periodic in its plane, so two bonded atoms may be printed a cell apart. The minima and saddles are r²SCAN+rVV10's.", "the surface before the step": "In6 4.00 3.68 17.30; In7 1.19 5.31 17.30; In10 4.00 6.94 17.30; N119 3.07 5.31 18.55; H125 3.07 5.31 19.57", "the surface after the step": "In6 4.03 3.65 17.28; In7 1.17 5.32 17.27; In10 4.00 6.95 17.27; N119 3.04 5.35 18.56; Ga127 3.35 4.80 20.24; Cl129 2.97 5.43 22.22; Cl130 4.47 2.88 20.15"}, "run_times": ["relaxations with the learned potential PET-MAD and D3(BJ) (126 atoms): 28 s on 8 vCPUs (Intel Xeon).", "search for the step's paths with the learned potential PET-MAD and D3(BJ), 2 runs (130 atoms): 3,626 to 4,426 s each on 16 vCPUs (AMD EPYC).", "r²SCAN+rVV10 relaxation in our DFT code, with the learned potential PET-MAD choosing the steps, 5 runs (126 to 130 atoms): 94 to 788 s each on 16 vCPUs (AMD EPYC, Intel Xeon).", "r²SCAN+rVV10 single point in our DFT code, with a search for lower electronic states, 5 runs (126 to 130 atoms): 179 to 483 s each on 16 vCPUs (AMD EPYC, AMD EPYC 9755, Intel Xeon, Intel Xeon 6975P-C).", "r²SCAN+rVV10 relaxation of a molecule in our DFT code, with the learned potential PET-MAD choosing the steps, 2 runs (2 to 4 atoms): 24 to 28 s each on 8 vCPUs (AMD EPYC, Intel Xeon).", "r²SCAN+rVV10 single point of a molecule in our DFT code, with a search for lower electronic states, 2 runs (2 to 4 atoms): 12 to 22 s each on 8 vCPUs (AMD EPYC).", "r²SCAN+rVV10 search for saddles and their ends in our DFT code, with the learned potential PET-MAD choosing the steps, 2 runs (130 atoms): 16,075 to 47,400 s each on 16 vCPUs (Intel Xeon).", "search for the lowest product with the learned potential PET-MAD and D3(BJ) (130 atoms): 411 s on 16 vCPUs (AMD EPYC).", "rev-vdW-DF2 single point of a molecule in our DFT code, with a search for lower electronic states, 2 runs (2 to 4 atoms): 11 to 19 s each on 8 vCPUs (AMD EPYC).", "RPBE single point of a molecule in our DFT code, with a search for lower electronic states, 2 runs (2 to 4 atoms): 6 to 11 s each on 8 vCPUs (AMD EPYC).", "HSE06-D3(BJ) single point of a molecule in our DFT code, with a search for lower electronic states, 2 runs (2 to 4 atoms): 11 to 22 s each on 8 vCPUs (AMD EPYC).", "rev-vdW-DF2 single point in our DFT code, with a search for lower electronic states, 4 runs (126 to 130 atoms): 350 to 562 s each on 16 vCPUs (Intel Xeon, Intel Xeon 6975P-C).", "RPBE single point in our DFT code, with a search for lower electronic states, 4 runs (126 to 130 atoms): 162 to 290 s each on 16 vCPUs (AMD EPYC, Intel Xeon, Intel Xeon 6975P-C).", "HSE06-D3(BJ) single point in our DFT code, with a search for lower electronic states (126 atoms): 1,490 s on 16 vCPUs (AMD EPYC).", "HSE06-D3(BJ) single point in our DFT code, with a search for lower electronic states, 3 runs (128 to 130 atoms): 33 to 34 s each on one H100.", "r²SCAN+rVV10 force constants by finite differences in our DFT code, 4 runs (126 to 130 atoms): 1,414 to 2,370 s each on 16 vCPUs (Intel Xeon).", "r²SCAN+rVV10 force constants by finite differences in our DFT code, 2 runs (2 to 4 atoms): 22 to 98 s each on 8 vCPUs (AMD EPYC).", "ωB97M-V single point in our DFT code, with a search for lower electronic states, 2 runs (130 atoms): 86 to 89 s each on one H100."]}